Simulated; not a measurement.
{"formula": "NiHfCl6", "space_group": "P-31c", "property": "lattice thermal conductivity", "of": {"temperature_K": 300}, "method": {"name": "the phonons' Boltzmann equation with three-phonon, four-phonon and isotope scattering but none by spins, and wave-like tunnelling between branches, on forces from r²SCAN+U+rVV10", "program": "The DFT code, phono3py 4.13 and FourPhonon 1.3, with our own scripts for the force constants", "known_error": "In our test of r²SCAN+rVV10 near 300 K on 14 crystals of layers or chains, and none of molecules, it was typically a factor of 1.4 from the measured value, and mostly too high. None of those was a metal or a magnet, or held hydrogen."}, "notes": ["The crystal is taken as perfectly ordered, and any mixing of its elements on one kind of site, as in a solid solution, would usually lower the conductivity, and greatly if their masses differ widely.", "The conductivity is a mean over directions, for the perfect lattice as it is at 0 K, whether or not that survives to this temperature.", "The force constants were fitted to the forces in 84 randomly displaced supercells, with Born charges found by perturbation theory with PBEsol+U, on the crystal as relaxed in that, with a U of 6.2 eV on Ni.", "Across weak bonds the value is the least sure: in three layered crystals, other random supercells moved it by 11 to 24%, and the ratio of the best direction to the worst by up to 37%.", "The forces are those of the antiferromagnetic state that was calculated, at 0 K. Heat that the spins carry is left out, and so is their scattering of phonons. That scattering would lower the lattice's part, above all where the spins are disordered. In our test at 300 K, MnF₂, MnO and MnTe, and NiO and Fe₂O₃ with a U, came out at 0.7 to 1.4 times their measured conductivities, but Cr₂O₃ at 3.4 times.", "The strongest bonds set the cubic forces' share, which says little of a loosely held atom.", "The carriers' medians are weighted by the heat that each mode carries, and that of the free path needn't be the product of the other two. These medians follow whichever modes still carry the heat, so more scattering can raise them.", "The carriers' speed along a direction is only its part that way, and the figures that name no direction are of the mean.", "Branches are counted from the lowest at each wavevector.", "The phonons' mesh has 405 wavevectors, and a listed mode's share of the heat is that of all its equivalent wavevectors together. The modes nearest Γ also stand for the longer waves that the mesh misses, so their shares, and those of the lowest frequencies, depend on the mesh.", "Tunnelling between branches is in the conductivity, and is left out of the shares of the heat and of the medians.", "The heat capacity and the diffusivity too are the vibrations' alone.", "Wavevectors q are in the reciprocal axes of the conventional cell.", "The values leave out spin–orbit coupling.", "The remaining notes are on the crystal's structure and ground state.", "In our tests on five chlorides and bromides, the gap in r²SCAN with a U was up to 1.5 eV too narrow.", "r²SCAN+U+rVV10 can choose the wrong magnetic order, or give one to a crystal that really has none."], "caution": "Some of these results are doubtful; see the notes after them.", "structure": {"cell": {"a": 6.155, "c": 11.708}, "sites": [["Ni", "2a", 0, 0, 0.25], ["Hf", "2c", "1/3", "2/3", 0.25], ["Cl", "12i", 0.0165, 0.3287, 0.131]], "relaxed_in": "r²SCAN+U+rVV10 (U = 2.4 eV on Ni)", "starting_structure": "a calculated one, made by putting other elements into a structure from the Materials Project or the Crystallography Open Database and relaxing it with the learned potential PET-OMat"}, "values": {"conductivity_W_per_m_K": 2.2, "conductivity_by_axis_W_per_m_K": {"a": 2.9, "b": 2.9, "c": 0.76}, "isotopically_pure_conductivity_W_per_m_K": 2.2, "conductivity_in_100_nm_grains_W_per_m_K": 1.7, "conductivity_by_axis_within_one_100_nm_grain_W_per_m_K": {"a": 2.2, "b": 2.2, "c": 0.57}, "frequency_below_which_heat_is_carried_in_100_nm_grains_cm-1": {"50%": 42, "90%": 78}, "percent_of_heat_by_the_lowest_three_branches_in_100_nm_grains": 48, "lattice_thermal_diffusivity_mm2_per_s": 1.4, "isochoric_heat_capacity_MJ_per_m3_K": 1.6, "heat_carriers": {"median_free_path_nm": 23, "median_speed_km_per_s": 1.9, "median_lifetime_ps": 11, "percent_of_heat_capacity_that_carries_half_the_heat": 1.7}, "heat_carriers_along_the_best_direction": {"median_speed_km_per_s": 1.7, "median_lifetime_ps": 11, "percent_of_heat_capacity_that_carries_half_the_heat": 1.1}, "heat_carriers_along_the_worst_direction": {"median_speed_km_per_s": 1.2, "median_lifetime_ps": 16, "percent_of_heat_capacity_that_carries_half_the_heat": 0.38}, "frequency_below_which_heat_is_carried_cm-1": {"50%": 38, "90%": 75}, "percent_of_heat_by_frequency_cm-1": {"0 to 20": 14, "20 to 30": 22, "30 to 40": 17, "40 to 50": 20, "50 to 60": 8, "60 to 70": 8, "70 to 80": 3, "80 to 90": 1, "90 to 100": 1, "over 100": 5}, "percent_of_heat_by_branch": {"1": 18, "2": 17, "3": 16, "4": 14, "5": 16, "6": 8, "7 to 48": 10}, "modes_that_carry_the_most_heat": [{"branch": 3, "at": "q = (1/9, 0, 0)", "equivalent_wavevectors": 6, "frequency_cm-1": 26, "speed_km_per_s": 3.6, "lifetime_ps": 27, "percent_of_heat": 5.1}, {"branch": 4, "at": "q = (1/9, 0, 1/5)", "equivalent_wavevectors": 12, "frequency_cm-1": 27, "speed_km_per_s": 3.3, "lifetime_ps": 17, "percent_of_heat": 4.7}, {"branch": 1, "at": "q = (1/9, 0, 1/5)", "equivalent_wavevectors": 12, "frequency_cm-1": 16, "speed_km_per_s": 2.0, "lifetime_ps": 34, "percent_of_heat": 3.1}, {"branch": 2, "at": "q = (1/9, 0, 1/5)", "equivalent_wavevectors": 12, "frequency_cm-1": 17, "speed_km_per_s": 1.9, "lifetime_ps": 32, "percent_of_heat": 3.1}, {"branch": 2, "at": "q = (1/9, 0, 0)", "equivalent_wavevectors": 6, "frequency_cm-1": 15, "speed_km_per_s": 2.1, "lifetime_ps": 46, "percent_of_heat": 3.0}, {"branch": 5, "at": "q = (2/9, 0, 1/5)", "equivalent_wavevectors": 12, "frequency_cm-1": 50, "speed_km_per_s": 3.1, "lifetime_ps": 11, "percent_of_heat": 2.0}, {"branch": 5, "at": "q = (1/9, 0, 1/5)", "equivalent_wavevectors": 12, "frequency_cm-1": 33, "speed_km_per_s": 2.5, "lifetime_ps": 12, "percent_of_heat": 1.5}, {"branch": 4, "at": "q = (1/9, 1/9, 0)", "equivalent_wavevectors": 6, "frequency_cm-1": 42, "speed_km_per_s": 3.1, "lifetime_ps": 15, "percent_of_heat": 1.5}], "heat_capacity_weighted_anharmonic_linewidth_percent_of_frequency": 2.3, "cubic_forces_at_classical_thermal_displacements_percent_of_harmonic": 19, "four_phonon_percent_of_heat_carrying_phonons_scattering": 11, "tunnelling_percent_of_conductivity": 5}, "ground_state": {"method": "r²SCAN+U+rVV10", "program": "dft", "energy_above_hull_meV_per_atom": 0, "magnetic_order": "antiferromagnetic"}, "notes_on_the_results": {"notes": ["The conductivity would be 13% higher without four-phonon scattering, and 5% lower in the relaxation-time approximation.", "Our own correction for the longest sound waves, which phono3py's mesh samples poorly, gives 10% of the conductivity.", "The grains' walls are taken to scatter every phonon. The conductivity in grains includes 0.11 W/(m K) of tunnelling, which was calculated again with the walls' scattering added to the modes' widths. The values by axis within one grain include tunnelling.", "Tunnelling isn't calculated again for the mean values without four-phonon scattering and with one isotope of each element, but is held at 0.11 W/(m K).", "By the fitted force constants, the lowest optical mode at Γ is 23 cm⁻¹, moving the atoms mostly perpendicular to c, with 45% of its kinetic energy on Cl, 41% on Hf and 14% on Ni; and the lowest mode of the waves that double the cell, at A, is 16 cm⁻¹, moving the atoms mostly perpendicular to c, with 46% of its kinetic energy on Cl, 41% on Hf and 13% on Ni. Under 40 cm⁻¹ the fit can be off by tens of cm⁻¹, and can hide a weak instability. A mode can be low because its atoms are heavy, so these shares needn't show which atom is held most loosely.", "A separate calculation of its harmonic spectrum, by frozen waves, found no imaginary mode at its own wavevectors."]}, "run_times": {"this_property": ["Drawing of randomly displaced supercells: 1 s on 4 vCPUs (AMD EPYC).", "r²SCAN+U+rVV10 single point, 88 runs (spin-polarised): from 6 s (48 atoms, 2 k-points) to 2.8 min (80 atoms, 6 k-points) on 16 vCPUs, summing to 50 min.", "PBEsol+U single point (16 atoms, 32 k-points, spin-polarised): 10 s on 4 vCPUs (Intel Xeon).", "PBEsol+U relaxation (16 atoms, 32 k-points, spin-polarised, 8 steps): 83 s on 4 vCPUs (Intel Xeon).", "PBEsol+U relaxation, 2 runs (16 atoms, spin-polarised, 2 steps): 7 s (108 k-points) and 9 s (32 k-points) on 16 vCPUs.", "PBEsol+U single point with band energies, 3 runs (16 atoms, 108 k-points, spin-polarised): from 13 s (bands at 12 k-points) to 27 s (bands at 40 k-points) on 16 vCPUs, summing to 55 s.", "PBEsol+U DFPT permittivity and Born charges with their ground state (16 atoms, 32 k-points, further k-points of its own for the field's response, spin-polarised): 46 s on 16 vCPUs (Intel Xeon).", "phono3py and FourPhonon, phonon Boltzmann transport with three-phonon scattering and randomly sampled four-phonon processes, after a fit of force constants to given forces (16 atoms, 405 three-phonon q-points): 2.4 min on 16 vCPUs (Intel Xeon).", "Together these used 15 vCPU-hours."]}}